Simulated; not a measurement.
{"film": "amorphous La₂O₃", "guest": "W", "charge": "+6", "method": "Plane-wave PAW DFT in our DFT code, at Γ, in fixed periodic cells with one added atom of the guest. Many starts were proposed by a learned potential, and r²SCAN found every structure here, with a cutoff of 330 eV, coarse grids and a held total spin. Energies are single points at those structures, with a free spin and the program's search for lower electronic states, in r²SCAN, r²SCAN+rVV10 and PBEsol at 570 eV, and in HSE06 and DD-PBE0 at 510 eV. (The cutoffs are smooth, and the program's warnings quote their upper ends, 10% higher.) Another method may prefer another site, spin or path than r²SCAN's. DD-PBE0 is PBE0 with 1/ε∞ of exact exchange, here 0.24. A full shell with a wide gap was tested for a magnetic state only in r²SCAN. There is no spin–orbit coupling, and no thermal or zero-point term. A cell's highest filled and lowest empty Kohn–Sham levels are given where they lie at the guest, shifted for its images, which can put them outside the gap.", "cells": "The film is modelled by 6 periodic cells, with no surface, which were chosen from 9 for a low energy and a wide gap. First the learned potential PET-MAD-S 1.6 quenched them from the melt at a median rate of about 400 K/ps, with springs to keep hot anions from pairing. r²SCAN, in an earlier build of our DFT code, then aged each by keeping whichever of over 100 local disturbances lowered it, and r²SCAN+rVV10 relaxed it to zero stress. This record uses 1 of them. Cell 2 is left out, as its film partly crystallised during the searches. Cell 3 is left out, as its film partly crystallised during the searches.", "check_against_measurements": "This film and charge haven't been checked. In the method's main check, which it missed, singly charged ions' barriers in SiO₂ and As₂Se₃ were about a quarter too low. Six looser comparisons were from 56% too low to 31% too high, and four disputed or doubtful measurements were missed by factors of 2 to 9.", "known_errors": "Cells' barriers scatter by a median 21% of their mean. A missed chain leaves a barrier too high, and a missed site too low. Searched twice as hard from another seed, 11 barriers under 2.8 eV moved by a mean of 7% (37% at worst). Higher ones are usually too high: 11 moved by a mean of 12% (39% at worst), mostly downwards. The RPA, at r²SCAN's structures, differed from 113 full shells' barriers by a mean of 4%, and VASP's r²SCAN from 14 barriers by 1%. In cells four times as large, 9 barriers at charge +1 moved by a mean of 1.4%, and 3 other saddles weren't found again. Real films have rarer and deeper traps, and other defects, than a few small cells do.", "film_alone": {"atoms_in_a_cell": {"La": 42, "O": 63}, "density_g_per_cm3": 6.28, "r²SCAN_permittivity_at_Γ_as_a_median_of_three_cells": {"static": 26.45, "optical": 4.24}, "gap_at_Γ_eV": {"r²SCAN": 3.87, "r²SCAN+rVV10": 3.78, "PBEsol": 3.37, "HSE06": 4.91, "DD-PBE0": 5.56}}, "definitions": "A cell's barrier is the highest top on the lowest chain of hops found that takes the guest from its lowest site to a site at least 10 Å away, and counts from the lowest site. The search, in r²SCAN, pulled the guest from the low sites in many directions, ran elastic bands between some of them, converged the saddles that mattered, and relaxed to both sides of each. The other methods were run only at the first site and r²SCAN's one or two highest tops, so they can miss their own highest. It's that atom's own barrier, with no field and no other defect. The charge is the whole cell's, and the barrier has no correction for its images. The film's strain energy is that of its atoms as they stand, with the guest taken away, over the untouched film. Its lasting change compares the last site with the first, each emptied and relaxed. Two of the film's atoms count as bonded up to 0.33 Å over their covalent radii's sum, unless both are Si, Ge, B or P and they share two or more N, O or C neighbours. A bond is listed as broken or made only if their distance also changes by over 0.5 Å, and a metal's contacts with metals, Si or Ge aren't listed.", "this_charge's_mean_energy_over_the_stablest_at_mid-gap_eV": {"r²SCAN": 0.0, "HSE06": 0.0}, "methods_spread_percent_of_r²SCAN's": 8, "rates": {"about": "log₁₀ of the rate a second of such a move, from each method's mean barrier, with an assumed prefactor of 10¹³ a second, no field, and the film and the charge unchanged. An error of 0.2 eV is 1.5 powers of ten at 400 °C.", "100 °C": {"r²SCAN": -55.1, "r²SCAN+rVV10": -55.3, "PBEsol": -50.6, "HSE06": -55.9, "DD-PBE0": -56.0, "r²SCAN's_slowest_and_fastest_cells": [-55.0, -55.0]}, "400 °C": {"r²SCAN": -24.7, "r²SCAN+rVV10": -24.9, "PBEsol": -22.3, "HSE06": -25.2, "DD-PBE0": -25.3, "r²SCAN's_slowest_and_fastest_cells": [-24.7, -24.7]}}, "run_times": ["further relaxations at one charge, in r²SCAN at the searches' cutoff, in our DFT code (106 atoms): 148 s on one H100.", "a stretch of the search for hops, in r²SCAN at the searches' cutoff, in our DFT code, 5 runs (106 atoms): 351 to 1,730 s each on one H100.", "searches for saddles and their ends with a learned potential, and not DFT, 4 runs (106 atoms): 418 to 1,138 s each on one shared H100.", "relaxations of the film with the guest taken out, in r²SCAN at the searches' cutoff, in our DFT code, 2 runs (105 atoms): 625 to 1,247 s each on 4 vCPUs (AMD EPYC 9755).", "single points in r²SCAN, with the search for lower states, in our DFT code, 5 runs (105 to 106 atoms): 232 to 1,952 s each on 8 vCPUs (AMD EPYC 9755).", "bands that could complete a lower chain, in r²SCAN at the searches' cutoff, in our DFT code (106 atoms): 38 s on one H100.", "single points in r²SCAN, then r²SCAN+rVV10, then PBEsol, with the search for lower states, in our DFT code, 3 runs (106 atoms): 240 to 280 s each on 8 vCPUs (AMD EPYC 9755).", "single points in HSE06, then DD-PBE0, with the search for lower states, in our DFT code, 3 runs (106 atoms): 17 s each on one H100.", "single point with r²SCAN, then the RPA, in our DFT code, 3 runs (106 atoms): 72 to 78 s each on one H100."]}